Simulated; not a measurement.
{"formula": "Cs2S3", "space_group": "Cmc2_1", "property": "Seebeck coefficient against doping and temperature", "of": {"carriers": "electrons"}, "method": {"name": "Boltzmann equation at a constant relaxation time, on HSE06's bands with spin–orbit coupling, as our own script fitted them to its levels and r²SCAN's", "program": "The DFT code and BoltzTraP2 26.3.1", "known_error": "In our only tests with gaps over 1 eV in r²SCAN, on three oxides and TiCoSb, whose gaps reach 2.2 eV, it fell short of all 14 measured coefficients, typically by a third."}, "notes": ["BoltzTraP2 interpolated the bands from 167 k-points that symmetry leaves distinct, and misses further points near the edges by about 1 meV.", "Each mass is that of one parabolic band with as many electrons and the same conductivity or Seebeck coefficient.", "While one sign of carrier conducts, the coefficient depends on how the relaxation time changes with energy, and not on its length. The second set of values has scattering in proportion to the density of states, which in doped crystals missed measurements by more, nearly always falling short, and sometimes had the wrong sign.", "The highest power factor is sought among the dopings of 10¹⁷ to 10²¹ per cm³ that give the coefficient the carriers' own sign, and leave the Fermi level within 0.5 eV of the gap.", "Doping only moves the Fermi level in the static crystal's bands, which is crude at 10²¹ per cm³. Phonon drag and polarons are left out, and whether the crystal can be so doped or so heated isn't calculated.", "The remaining notes are on the crystal's structure and ground state.", "The gap in r²SCAN+rVV10 is typically 20 to 30% too narrow, by our tests."], "caution": "Some of these results are doubtful; see the notes after them.", "structure": {"cell": {"a": 7.619, "b": 11.006, "c": 7.957}, "sites": [["Cs", "4a", 0, 0.0704, 0], ["Cs", "4a", 0, 0.3983, 0.7738], ["S", "4a", 0, 0.2938, 0.3053], ["S", "8b", 0.2204, 0.3346, 0.1599]], "relaxed_in": "r²SCAN+rVV10", "starting_structure": "a measured one from the Crystallography Open Database"}, "values": {"net_doping_per_cm3": [1e+18, 1e+19, 1e+20, 1e+21], "seebeck_coefficient_microvolt_per_K": {"300 K": [-478, -283, -113, -27], "600 K": [-570, -373, -186, -53], "900 K": [-624, -426, -234, -75]}, "seebeck_coefficient_with_scattering_by_density_of_states_microvolt_per_K": {"300 K": [-428, -235, -77, -20], "600 K": [-516, -320, -137, -36], "900 K": [-569, -372, -182, -49]}, "seebeck_coefficient_by_axis_microvolt_per_K": {"a": {"300 K": [-478, -284, -114, -29], "600 K": [-572, -375, -188, -55], "900 K": [-627, -429, -237, -78]}, "b": {"300 K": [-476, -281, -107, 7], "600 K": [-552, -355, -162, 3], "900 K": [-588, -390, -193, -11]}, "c": {"300 K": [-479, -284, -114, -28], "600 K": [-571, -374, -187, -54], "900 K": [-625, -427, -235, -74]}}, "conductivity_over_relaxation_time_1e18_per_ohm_m_s": {"300 K": [0.043, 0.43, 4.2, 33], "600 K": [0.041, 0.41, 4.0, 32], "900 K": [0.039, 0.39, 3.8, 31]}, "conductivity_over_relaxation_time_by_axis_1e18_per_ohm_m_s": {"a": {"300 K": [0.079, 0.79, 7.7, 64], "600 K": [0.076, 0.75, 7.4, 62], "900 K": [0.072, 0.72, 7.1, 61]}, "b": {"300 K": [0.009, 0.089, 0.86, 2.8], "600 K": [0.008, 0.08, 0.74, 2.7], "900 K": [0.0066, 0.066, 0.61, 2.5]}, "c": {"300 K": [0.041, 0.41, 4.0, 32], "600 K": [0.039, 0.39, 3.9, 32], "900 K": [0.037, 0.37, 3.7, 31]}}, "fermi_level_above_the_conduction_band_bottom_eV": {"300 K": [-0.08, -0.02, 0.08, 0.35], "600 K": [-0.21, -0.09, 0.05, 0.34], "900 K": [-0.37, -0.19, 0.01, 0.33]}, "conductivity_mass_in_electron_masses": {"300 K": [0.65, 0.66, 0.67, 0.86], "600 K": [0.69, 0.69, 0.71, 0.87], "900 K": [0.73, 0.73, 0.75, 0.9]}, "seebeck_mass_in_electron_masses": {"300 K": [0.89, 0.89, 0.9, 0.91], "600 K": [0.91, 0.91, 0.92, 0.9], "900 K": [0.92, 0.92, 0.92, 0.86]}, "highest_power_factor_over_relaxation_time_1e10_W_per_m_K2_s": {"300 K": 5.4, "600 K": 15, "900 K": 25}, "doping_at_that_power_factor_per_cm3": {"300 K": 7e+19, "600 K": 2e+20, "900 K": 3e+20}, "seebeck_coefficient_at_that_power_factor_microvolt_per_K": {"300 K": -132, "600 K": -138, "900 K": -150}, "gap_of_these_bands_eV": 2.41}, "ground_state": {"method": "r²SCAN+rVV10", "program": "dft", "energy_above_hull_meV_per_atom": 0, "magnetic_order": "none"}, "notes_on_the_results": {"notes": ["The bands are r²SCAN's, corrected by a fit to HSE06's own levels at 38 k-points. Near the edges the fit misses a point that is left out of it by about 4 meV, on average.", "The bands have a gap of 2.41 eV, against a gap of 1.66 eV in r²SCAN with spin–orbit coupling.", "Within 0.3 eV of their bottom, the conduction bands have minima at the zone-boundary point k = (0, 1, 0) (one valley). Here k is in the reciprocal axes of the conventional cell. Valleys with a barrier of under 15 meV between them count as one.", "The values without an axis are for grains of all orientations side by side. It can conduct under 5% as well along b as it does at best, so the coefficient there is of little use."]}, "run_times": {"this_property": ["r²SCAN single point, 2 runs (10 atoms): 12 s (36 k-points) and 18 s (128 k-points) on 4 vCPUs (AMD EPYC).", "r²SCAN single point with band energies, 2 runs (10 atoms, 36 k-points): 12 s (bands at 10 k-points) and 24 s (bands at 56 k-points) on 4 vCPUs (AMD EPYC).", "r²SCAN+SOC single point with band energies, 6 runs (10 atoms, 36 k-points): from 9 s (bands at 4 k-points) to 35 s (bands at 105 k-points) on 16 vCPUs (AMD EPYC), summing to 1.9 min.", "Gaussian-process model of a hybrid's correction to the bands, 3 runs: 1 to 2 s each on 4 vCPUs (AMD EPYC), summing to 5 s.", "HSE06+SOC single point with band energies, 2 runs (10 atoms, 3×3×3 k-mesh, light settings): 2.8 min (bands at 18 k-points) and 2.8 min (bands at 12 k-points) on 16 vCPUs (AMD EPYC).", "BoltzTraP2, band interpolation and Boltzmann transport (10 atoms, 12 bands, 167 irreducible k-points): 5 s on 4 vCPUs (AMD EPYC).", "BoltzTraP2, band interpolation and search for valleys (10 atoms, 12 bands, 167 irreducible k-points): 3 s on 4 vCPUs (AMD EPYC).", "Together these used 2.1 vCPU-hours."]}}